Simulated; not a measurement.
{"step": "Al(CH3CH(CH2)CH3)(acac)* → Al(acac)* + CH3CH(CH2)CH3*", "abbreviations": {"CH3CH(CH2)CH3": "isobutyl, C4H9", "acac": "acetylacetonate, C5H7O2"}, "face": "θ-CuAl₂(101)", "about": "Part of a network of reactions for the thermal atomic layer deposition of CuAl2 on itself. The slab was cut from the crystal at rev-vdW-DF2's lattice (a = 6.044, c = 4.870 Å), and is 6.3 Å thick, with its lowest 42% of atoms held and Al and Cu outermost. In rev-vdW-DF2 its surface energy is 20% above that of the lowest face that was tried, (001), at chemical potentials midway between those of the film's equilibria with its two neighbouring solids. In rev-vdW-DF2's tests of this slab with Cl, CO and an adatom, a finer k-mesh than the energies' moved an energy of adsorption by up to 0.03 eV (2.5%), a wider cell (where the site was the same) by 0.01 eV (1.1%), and more held layers by 0.11 eV (10.4%), where the percentages are of those energies' mean size. By rev-vdW-DF2's static energies this ending would take up more Al even at the film's Al-poor limit, so a lone fragment here binds to a face that would probably be partly covered. The film is taken to be this form of the crystal, though it may grow in another, or be amorphous.", "method": "Plane-wave PAW DFT in our DFT code. rev-vdW-DF2 made the structures and vibrations, from starts that learned potentials proposed, and r²SCAN+rVV10, optB88-vdW and RPBE are single points on those structures. optB88-vdW is close kin to rev-vdW-DF2, so their agreement shows little, and RPBE has no dispersion, so it binds large fragments too weakly. A star marks what is adsorbed. Each fragment is alone in its cell on a clean face, where a film that grows is crowded and rough. Energies are electronic, with no zero-point energy unless they say so. The slab is Al64Cu32, with its lowest 40 atoms held, in a cell of 1.88 nm² by 25 Å, with a dipole correction. Its k-mesh is 2×2 shifted for structures and 2×2 shifted for energies, which are extrapolated from a Gaussian smearing of 0.2 eV. Each energy had a search for lower electronic states. rev-vdW-DF2's also tested for a magnet, and the other methods have spin only where it found one. Wavenumbers are with the slab held still, so by the reduced mass the stretch of a bond to one of its atoms is too low, by up to about half where that atom is much the lighter. Reactants and products are each at their lowest found, and apart, from runs that aren't among those timed here. Atoms count as bonded within 1.22 times the sum of their covalent radii plus 0.1 Å, and hollows of different stacking aren't told apart.", "search": "The learned potential PET-MAD began 18 scans and 40 guesses with the bonds half made, and refined the lowest, which it also tried at 24 other places. Another learned potential climbed from 32 copies of the lowest tops. DFT tried 4 of the lowest paths, and a lower one may exist. Moves between sites and conformers are taken to be faster than the step. One calculator jumped between all these structures, which is the likely cause of any warning on its trajectory's energy.", "known_errors": ["Against 15 barriers of small molecules on Ru, Rh, Ir and NiAl, derived from measurements (three are those of functionals that match molecular beams, one of them RPBE), the mean absolute error was 0.41 eV (46% of the mean size) in rev-vdW-DF2, 0.50 (55%) in r²SCAN+rVV10, 0.35 (39%) in optB88-vdW and 0.16 (18%) in RPBE. On average rev-vdW-DF2 put the 7 from the gas 0.56 eV (77%) too low, the 5 splittings on the surface 0.29 eV (31%) too low and the 3 recombinations 0.28 eV (22%) too high. In rev-vdW-DF2, 29 differences between them of over 0.2 eV (0.87 on average) were 58% off, and 86% had the right sign. So rev-vdW-DF2 missed our pass mark (0.2 eV and 25%, with differences under 50% off and 85% right in sign). RPBE met it. Trends between faces are barely tested. No measured case had a halogen, a precursor or a large ligand, or was on Mo or a silicide.", "In all 26 whole reactions that were checked against tabulated enthalpies (of metal halides, carbonyls and RuO₄), all four methods put the way from the gaseous precursor to the film too far uphill, by a mean 1.6 to 1.9 eV a molecule (47% to 57% of the mean size). Their spread doesn't show this error, and how it's shared among the steps is unknown.", "A random 162 steps were searched again on PET-MAD alone, about three times as hard and from another seed. In rev-vdW-DF2 its top was over 0.1 eV lower (about 14% of a typical barrier) in 24, and that much higher in 11. Only 10 of the lower ones were converged saddles that lead to the products, and those were at most 0.5 eV lower.", "As a test of the program alone, VASP made r²SCAN+rVV10 single points on the same structures for 1099 steps of smaller fragments without spin. Its barriers differed from our DFT code's by a mean 0.004 eV (0.6% of their mean size), and by at most 0.03."], "outcome": "The top is a saddle that was converged on DFT's forces, with a negative curvature along its mode. DFT relaxations from its two sides gave the structures before and after it. Those could stop at 0.05 eV/Å, so either may be a shelf and no true minimum.", "top_above_the_reactants_eV": {"rev-vdW-DF2": 1.06, "r²SCAN+rVV10": 0.94, "optB88-vdW": 1.11, "RPBE": 1.12, "range": "0.18 eV, 17% of their mean size (0.17 eV without RPBE)"}, "reaction_energy_eV": {"rev-vdW-DF2": 0.71, "r²SCAN+rVV10": 0.55, "optB88-vdW": 0.84, "RPBE": 0.53, "range": "0.31 eV, 47% of their mean size (0.29 eV without RPBE)", "signs": "agree"}, "rates": {"about": "By transition-state theory, at kT/h over the highest in free energy of the top and the two sides, with no tunnelling, diffusion or count of equivalent paths. Where two fragments meet, a constant is per site, and is to be multiplied by both coverages. The adsorbate's atoms vibrate harmonically on a rigid slab, with imaginary modes and those under 50 cm⁻¹ raised to that, which understates the entropy of what is loosely bound.", "°C": [200, 300, 400], "forward": {"rev-vdW-DF2_zero_point_change_to_the_top_eV": -0.04, "rev-vdW-DF2_prefactor_over_the_top_at_300_°C_per_s": "6.5e+12", "log10_rate_constant_per_s": {"rev-vdW-DF2": [1.9, 3.8, 5.2], "r²SCAN+rVV10": [3.2, 4.9, 6.1], "optB88-vdW": [1.4, 3.4, 4.8], "RPBE": [1.3, 3.3, 4.7], "range": [1.9, 1.6, 1.4], "range_without_RPBE": [1.8, 1.5, 1.3]}}, "backward": {"rev-vdW-DF2_zero_point_change_to_the_top_eV": -0.01, "rev-vdW-DF2_prefactor_over_the_top_at_300_°C_per_s": "9.2e+11", "log10_rate_constant_per_s": {"rev-vdW-DF2": [8.3, 8.9, 9.4], "r²SCAN+rVV10": [7.9, 8.6, 9.1], "optB88-vdW": [9.2, 9.7, 10.0], "RPBE": [5.7, 6.8, 7.6], "range": [3.5, 2.9, 2.4], "range_without_RPBE": [1.3, 1.1, 0.9]}}}, "in_rev-vdW-DF2": {"apart": {"Al(CH3CH(CH2)CH3)(acac)*": "Al to 2 Al and 1 Cu; O to 1 Al (×2); C to 1 Al", "Al(acac)*": "Al to 2 Al and 1 Cu; C to 1 Al and 1 Cu; O to 1 Al", "CH3CH(CH2)CH3*": "C to 1 Al"}, "along_the_path": {"before": {"eV_against_the_top_on_the_structures_mesh": -0.99, "parting_Al1–C2_Å": 1.97, "bonded": "Al to 2 Al and 1 Cu; C to 1 Al; O to 1 Al (×2)"}, "top": {"eV_against_the_top_on_the_structures_mesh": 0.0, "parting_Al1–C2_Å": 2.46, "bonded": "Al to 2 Al and 1 Cu; C to 1 Al (×2); O to 1 Al"}, "after": {"eV_against_the_top_on_the_structures_mesh": -0.23, "parting_Al1–C2_Å": 3.79, "bonded": "Al to 2 Al and 1 Cu; C to 1 Al (×2); O to 1 Al"}}, "at_the_top": {"bonds_to_the_slab_Å": {"Al1–Cu(s)": [2.29], "Al1–Al(s)": [2.83, 2.87], "C2–Al(s)": [2.12], "C19–Al(s)": [2.1], "O20–Al(s)": [1.91]}, "own_bonds_Å": {"Al1–C2": 2.46, "Al1–H3": 1.99, "C2–C5": 1.55, "C5–C7": 1.53, "C5–C11": 1.53, "C15–C19": 1.53, "Al1–O20": 1.82, "C19–O20": 1.5, "C19–C21": 1.49, "C21–C23": 1.36, "C23–C24": 1.5, "Al1–O28": 1.75, "C23–O28": 1.37}, "bader_charge_e": -0.97, "bader_charges_e": {"Al1": 2.2, "C2": -0.72, "C5": 0.09, "C7": 0.01, "C11": 0.01, "C15": 0.02, "C19": -0.15, "O20": -1.44, "C21": -0.09, "C23": 0.51, "C24": 0.04, "O28": -1.34}, "work_function_eV": {"clean": 4.58, "with_it": 4.18}, "d_band_centre_of_the_bonded_atoms_when_clean_eV": -3.3, "largest_move_of_a_slab_atom_Å": 0.33, "wavenumbers_cm-1": "88i 40 49 51 66 86 111 125 129 147 173 182 199 215 224 231 262 264 310 316 334 358 405 419 444 486 496 510 548 588 692 721 749 779 791 880 892 933 935 943 981 992 1009 1018 1055 1057 1143 1144 1155 1171 1198 1291 1300 1307 1344 1346 1359 1364 1397 1411 1414 1420 1423 1429 1431 1438 1448 1583 2736 2856 2882 2889 2894 2908 2934 2952 2969 2980 2984 2990 3002 3007 3036 3053", "structure_Å": "Al1 0.00 0.00 1.66; C2 1.25 -2.05 2.20; H3 1.26 -1.08 2.77; H4 2.35 -2.14 2.09; C5 0.70 -3.12 3.18; H6 0.79 -2.70 4.20; C7 1.56 -4.38 3.13; H8 2.61 -4.18 3.37; H9 1.53 -4.83 2.12; H10 1.18 -5.14 3.83; C11 -0.77 -3.44 2.93; H12 -1.41 -2.54 3.00; H13 -1.15 -4.17 3.67; H14 -0.91 -3.87 1.93; C15 -3.81 -0.36 2.62; H16 -4.66 0.27 2.93; H17 -3.32 -0.74 3.53; H18 -4.21 -1.22 2.05; C19 -2.84 0.46 1.78; O20 -1.73 -0.45 1.34; C21 -2.31 1.62 2.56; H22 -3.02 2.45 2.67; C23 -1.12 1.77 3.21; C24 -0.76 2.99 3.99; H25 0.11 3.49 3.54; H26 -0.48 2.71 5.02; H27 -1.60 3.71 4.04; O28 -0.13 0.83 3.20; Al(s) -1.59 -1.12 -0.45; Cu(s) 0.82 0.27 -0.46; Al(s) 0.98 -2.13 0.09; Al(s) -3.70 1.20 0.02"}}, "notes": ["Whatever has over nine atoms other than H is in a wider cell than the rest. Each energy is taken against its own cell's clean slab."], "run_times": ["a search for a fragment's poses with the learned potential PET-MAD (124 atoms): 1,496 s on 16 vCPUs (AMD EPYC).", "a search for a step's saddles with the learned potential PET-MAD (124 atoms): 3,633 s on 16 vCPUs (Intel Xeon).", "rev-vdW-DF2 search for a saddle and its ends in our DFT code, with the learned potential PET-MAD choosing the steps, 2 runs (124 atoms): 1,622 to 6,518 s each on 16 vCPUs (AMD EPYC, Intel Xeon).", "rev-vdW-DF2 relaxation of a slab in our DFT code (96 atoms): 142 s on 16 vCPUs (Intel Xeon).", "rev-vdW-DF2 single point on a slab in our DFT code, with a search for lower electronic states, 3 runs (96 to 124 atoms): 40 to 929 s each on 16 vCPUs (Intel Xeon).", "r²SCAN+rVV10 single point on a slab in our DFT code, with a search for lower electronic states, 2 runs (96 to 124 atoms): 136 to 227 s each on 16 vCPUs (Intel Xeon).", "optB88-vdW single point on a slab in our DFT code, with a search for lower electronic states, 2 runs (96 to 124 atoms): 31 to 61 s each on 16 vCPUs (AMD EPYC).", "RPBE single point on a slab in our DFT code, with a search for lower electronic states, 2 runs (96 to 124 atoms): 27 to 37 s each on 16 vCPUs (AMD EPYC).", "searches for saddles and their ends with a learned potential, and not DFT (124 atoms): 36 s on one shared H100.", "rev-vdW-DF2 force constants of an adsorbate by finite differences in our DFT code, 5 runs (124 atoms): 814 to 4,827 s each on 16 vCPUs (AMD EPYC, Intel Xeon)."]}